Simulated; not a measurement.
{"property": "migration barrier of a dopant or an impurity", "host": "TaC", "host_structure": "rock-salt", "guest": "O", "defect": "O on a site of C, paired with a vacancy of C", "definition": "The highest point of the lowest path that was found on which the guest can travel without end in at least one direction, counted from the defect's lowest form (a form is a relaxed local minimum). As for diffusion in equilibrium, the path needn't pass through that form, though a guest that starts there has to get out of it first. Only paths on which the vacancy stays within 4.5 Å of the guest's site count, so the path has any way that the vacancy needs round the guest as well as their exchange. At most one host atom may be on a site of another element, and it has to stay near the guest. It leaves out the energy to form the vacancy.", "method": "Plane-wave PAW DFT in our DFT code, on the host's r²SCAN lattice, with the supercell fixed and all atoms free. Forms were relaxed from many starts and joined by climbing-image elastic bands, in r²SCAN at 420 eV, in 128 sites with 2×2×2 k-points. In all it took 26 relaxations and 26 bands in r²SCAN. r²SCAN's barrier is from single points on the deciding structures, at 520 eV with 4×4×4 k-points. It has no spin polarisation. There is no zero-point, thermal, spin–orbit or added dispersion term.", "known_errors": "r²SCAN missed 10 measured activation energies of solutes in Cu and Al by 0.23 eV on average (at worst 0.56 too low). No other host was checked. The search can miss a lower form or path. A second one, with other random starts and twice the effort, moved 3 of 97 barriers by over 0.1 eV. VASP, on the same structures, came within 0.02 eV of 18 r²SCAN barriers of closed-shell defects in hosts with a gap, on average, and 0.11 at worst.", "migration_barrier_eV": {"r2SCAN": 3.13}, "r2SCAN_barrier_is_for_travel": "in all three dimensions", "highest_hop_in_which_the_guest_moves": {"top_over_the_lowest_form_eV": {"r2SCAN": 1.65}, "top_over_its_own_lower_end_in_r2SCAN_as_relaxed_eV": 1.63}, "directions": {"about": "These are r²SCAN's as relaxed, and those by extent count from form A. Directions and planes are in the conventional cell, and stand for their equivalents, which together may span more dimensions than one path does. All but the lowest had a lighter search, and so are upper bounds.", "r2SCAN_barriers_by_extent_of_travel_eV": {"in all three dimensions": 3.14}}, "path": {"about": "Structures and energies here are r²SCAN's as relaxed, before the final single points, and energies count from form A. A letter stands for all of a form's copies by symmetry, and a hop may be taken either way. Up to five of the lowest forms are listed, with those on the path. Other atoms than those named may lie well off their sites.", "forms": {"A": {"r2SCAN_energy_eV": 0.0, "is": "O on a site of C, with a site of C empty 3.2 Å from its own. Nearest to the guest are 6 Ta at 2.35 to 2.38 Å."}, "B": {"r2SCAN_energy_eV": 0.25, "is": "O on a site of C, with a site of C empty 4.5 Å from its own. Nearest to the guest are 6 Ta at 2.29 to 2.46 Å."}, "C": {"r2SCAN_energy_eV": 1.42, "is": "O between the sites, which leaves two sites empty, 3.2 Å apart. Nearest to the guest are 4 Ta at 1.96 to 2.14 Å and 2 C at 2.36 Å."}, "D": {"r2SCAN_energy_eV": 2.84, "is": "O 0.5 Å from a site of C, with a site of C empty 3.2 Å from its own. Nearest to the guest are 3 Ta at 2.12 to 2.15 Å, 1 C at 2.48 Å and 2 Ta at 2.59 Å."}}, "hops": [{"hop": 1, "between": ["A", "D"], "largest_moves": "C by 1.8 Å and O by 0.4 Å", "r2SCAN_energies_along_it_eV": [0.0, 0.7, 2.43, 3.14, 2.98, 2.84], "is_the_highest": true}, {"hop": 2, "between": ["A", "C"], "largest_moves": "O by 1.7 Å", "r2SCAN_energies_along_it_eV": [0.0, 0.37, 1.12, 1.63, 1.42]}], "a_sequence_of_hops_that_repeats": [1, 1, 2, 2], "at_the_highest_saddle": "Nearest to the guest are 4 Ta at 2.15 to 2.39 Å, 1 C at 2.59 Å and 2 Ta at 2.60 to 2.66 Å."}, "r2SCAN_as_relaxed_by_sites_in_the_supercell_eV": {"128": 3.14}, "structures": {"about": "The cells are the host's r²SCAN ones. The atoms are those within 4.5 Å of the guest, in Å from it, as r²SCAN relaxed them. The saddle needn't lie beside the lowest form.", "space_group": "Fm-3m (225)", "conventional_cell_ang": [[4.462, 0.0, 0.0], [0.0, 4.462, 0.0], [0.0, 0.0, 4.462]], "supercell_ang": [[0.0, 8.924, 8.924], [8.924, 0.0, 8.924], [8.924, 8.924, 0.0]], "lowest_form": ["O 0.00 0.00 0.00", "Ta -0.03 2.35 0.00", "Ta 2.35 -0.03 0.00", "Ta -2.36 0.01 0.01", "Ta 0.01 -2.36 0.01", "Ta 0.01 0.01 -2.37", "Ta 0.02 0.01 2.38", "C -2.21 -2.21 0.01", "C -2.21 0.01 -2.21", "C 0.01 -2.21 -2.21", "C 0.02 2.22 -2.20", "C 2.23 0.01 -2.20", "C -2.20 2.23 0.00", "C -2.21 0.01 2.23", "C 0.01 -2.21 2.23", "C 0.02 2.23 2.21", "C 2.24 -2.20 0.00", "C 2.23 0.02 2.21", "Ta -2.20 -2.21 -2.21", "Ta -2.19 2.22 -2.21", "Ta -2.20 -2.20 2.22", "Ta 2.22 -2.19 -2.21", "Ta -2.19 2.22 2.22", "Ta 2.22 -2.20 2.22", "Ta 2.23 2.23 -2.27", "Ta 2.23 2.23 2.28", "C -4.46 0.00 0.01", "C 0.00 -4.46 0.01", "C 0.01 0.01 -4.47", "C 0.01 4.47 0.00", "C 4.47 0.01 0.00", "C 0.01 0.01 4.48"], "highest_saddle": ["O 0.00 0.00 0.00", "Ta -2.14 0.12 0.20", "Ta 0.24 0.12 -2.17", "Ta 0.25 -2.23 0.19", "Ta 0.36 2.35 0.28", "C 1.84 0.87 1.60", "Ta 0.21 0.12 2.59", "Ta 2.66 0.02 0.03", "C -1.99 0.11 -2.04", "C -1.99 -2.11 0.19", "C 0.24 -2.11 -2.04", "C -1.92 2.33 0.20", "C 0.26 2.32 -2.00", "C -1.98 0.12 2.42", "C 0.25 -2.08 2.42", "C 2.48 -2.10 0.18", "C 2.48 0.10 -2.10", "C 0.18 2.42 2.50", "Ta -1.97 -2.10 -2.03", "Ta -1.93 2.32 -1.99", "Ta -1.95 -2.08 2.40", "Ta 2.44 -2.11 -2.04", "Ta -2.00 2.32 2.40", "Ta 2.47 2.33 -2.09", "Ta 2.46 -2.17 2.42", "C -4.24 0.11 0.18", "C 0.23 0.12 -4.29", "C 0.24 -4.35 0.20", "Ta 2.54 2.47 2.58"]}, "warnings_in_any_run_including_those_set_aside": {"cutoff_below_recommended": "The cutoff of 420 eV is below the recommended 500 eV.", "neb_end_point": "The last end point has a residual force of 0.166 eV/Å, so the barrier from this end point is underestimated."}, "run_times": ["a stretch of the search, which is many r²SCAN relaxations and elastic bands, in our DFT code, 4 runs (127 atoms): 1,161 to 6,584 s each on 16 vCPUs (AMD EPYC).", "r²SCAN single point, at the higher cutoff and on the finer mesh, in our DFT code, 4 runs (127 atoms): 336 to 366 s each on 16 vCPUs (AMD EPYC)."]}